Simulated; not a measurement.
{"material": "amorphous Si₂₉Sn₂₉In₂₆Zn₁₆ oxide", "nominal_atomic_percent": {"In": 9.59, "O": 63.1, "Si": 10.7, "Sn": 10.7, "Zn": 5.9}, "how_its_cells_were_made": "The learned potential PET-MAD-S 1.6 cooled 6 melts of about 103 atoms (starting temperature 3600 to 4200 K) at 79 to 93 K/ps, with its pressure corrected to DFT's, to 45% of their starting temperature, and then to 300 K in a few ps. VASP, in r²SCAN+rVV10 without spin, then relaxed each glass's atoms and volume at 0 K. Springs kept the hot anions from pairing. So fast a quench leaves more disorder than a real glass has, and the composition may really crystallise or unmix.", "cells": 6, "density": {"method": "The volume that VASP's r²SCAN+rVV10 gave after the learned potential's quench.", "known_error": "It was 4% from the measured density (root mean square) in 45 oxide glasses and dense films.", "g_per_cm3": 5.32}, "thermal_conductivity": {"method": "Calculated by the harmonic theory of Allen and Feldman, in r²SCAN+rVV10 without spin, by our plane-wave PAW DFT code. That relaxed each cell's atoms again at its volume, to 0.003 eV/Å, and found its force constants by perturbation theory, at 500 eV and Γ. They were interpolated to 4×4×4 wavevectors, with the long-ranged forces of the Born charges. A mode's diffusivity sums its couplings to the others by the heat flux, and we gave that sum's delta function a Gaussian's standard deviation of 1.1 to 1.2 meV, which is four spacings of the lower half of the modes. The modes have Bose–Einstein statistics, and the structure is frozen at every temperature. Anharmonicity, the long free paths of sound waves, any electrons' heat and a film's interfaces are left out.", "known_error": "It usually reads low, and it failed its check on films. For about 55 bulk oxide glasses at room temperature, it gave a median 0.8 of the measured value, and 0.65 to 1.1 for eight in ten. About a quarter of those were measured as diffusivities, which we multiplied by our own heat capacities. For 19 oxide and nitride films the median was 0.8 too, but that range was 0.5 to 1.6, and it predicted the changes between one laboratory's films no better than assuming none. In–Zn and In–Ga–Zn oxides read 0.45 to 0.75, and no oxide of Hf or Zr could be checked. Other temperatures are nearly unchecked, and the cold values can be much lower still, as Si₃N₄'s was at 100 K.", "numerical_tests": "In tests on three to fourteen oxide cells each, other k-points, a higher cutoff or HSE06 moved the value at 300 K by under 2%. Twice the atoms moved Al₂O₃'s by 2%, and SiO₂'s by −1 ± 8%. VASP's force constants, with our own sum, agreed within 3% in two cells.", "at_300_k_w_per_m_k": 0.678, "its_standard_error_over_the_cells": 0.006, "by_cell_at_300_k_w_per_m_k": {"1": 0.672, "2": 0.697, "3": 0.662, "4": 0.685, "5": 0.684, "6": 0.665}, "thermal_diffusivity_at_300_k_mm2_per_s": 0.291, "by_temperature_w_per_m_k": {"100 K": 0.396, "150 K": 0.512, "200 K": 0.588, "250 K": 0.641, "300 K": 0.678, "400 K": 0.724, "500 K": 0.751, "600 K": 0.768}}, "minimum_thermal_conductivity": {"method": "Cahill and Pohl's formula, for comparison, with the speeds of sound from Voigt's averages of VASP's r²SCAN+rVV10 elastic constants. For those a learned potential proposed how the ions follow a strain.", "known_error": "For about 75 oxides and nitrides, the value at 300 K was a median 1.0 times the measured one, and 0.7 to 1.6 for eight in ten. Such cells' Young's moduli average about a fifth under the measured ones, so the speeds are probably a tenth low.", "longitudinal_and_transverse_speeds_km_per_s": [5.22, 2.69], "at_300_k_w_per_m_k": 0.96, "at_high_temperature_w_per_m_k": 1.1}, "thermodynamics": {"method": "Our harmonic sums over the same r²SCAN+rVV10 modes of our DFT code, at constant volume.", "known_error": "They weren't checked against measurements. They leave out anharmonicity, expansion, the glass transition and the configurational entropy.", "heat_capacity_j_per_g_k": {"100 K": 0.186, "150 K": 0.274, "200 K": 0.343, "250 K": 0.397, "300 K": 0.438, "400 K": 0.495, "500 K": 0.529, "600 K": 0.551}, "vibrational_entropy_at_300_k_j_per_k_and_mole_of_atoms": 19.1, "zero_point_energy_mev_per_atom": 76.5}, "vibrations": {"method": "Our sums over the same harmonic r²SCAN+rVV10 modes and Allen–Feldman diffusivities of our DFT code, with the cells pooled. A participation ratio is 1 where all atoms share a mode's energy equally.", "known_error": "They weren't checked against measurements. In four cells of various glasses, VASP's wavenumbers agreed within about 5 cm⁻¹ (root mean square). So small a cell describes the lowest band poorly, and overstates a localised mode's participation ratio.", "columns": ["per cent of the modes", "their mean diffusivity in mm²/s", "per cent of the conductivity at 300 K", "their mean participation ratio at Γ", "per cent of the infrared intensity at Γ, by the Born charges of every cell"], "by_wavenumber_per_cm": {"0 to 100": [9.4, 0.559, 25.1, 0.24, 1.1], "100 to 200": [18.6, 0.396, 33.9, 0.34, 5.2], "200 to 300": [15.3, 0.266, 17.4, 0.37, 9.3], "300 to 400": [11.4, 0.184, 8.1, 0.3, 8.7], "400 to 500": [11.4, 0.172, 6.4, 0.27, 14.3], "500 to 600": [11.2, 0.176, 5.5, 0.24, 14.3], "600 to 700": [6.9, 0.121, 1.9, 0.13, 8.2], "700 to 800": [3.4, 0.057, 0.4, 0.07, 3.9], "800 to 900": [4.2, 0.076, 0.4, 0.07, 11.3], "900 to 1000": [4.9, 0.099, 0.5, 0.08, 11.8], "1000 to 1100": [2.9, 0.118, 0.3, 0.07, 10.2], "1100 to 1200": [0.4, 0.075, 0.0, 0.03, 1.5], "1200 to 1300": [0.1, 0.027, 0.0, 0.02, 0.3]}}, "dielectric_response": {"method": "Perturbation theory in r²SCAN+rVV10 by our DFT code, on a shifted 2×2×2 mesh, with the ions' part from the harmonic modes at Γ. One soft mode can dominate that part in a cell, so these are medians over every cell.", "known_error": "These weren't themselves checked against measurements. In 356 oxide cells both constants were a median 2% above those of a method in VASP, whose static constant erred by about 25% against measured oxides. That one was 1.6 to 1.8 times too high for five of nine films with much La or Zr, and only 0.4 to 0.6 of the four highest measured constants, those of Nb₂O₅, SrTa₂O₆, LaLuO₃ and a bismuth borate.", "electronic_dielectric_constant": 3.58, "static_dielectric_constant": 11.6, "mean_born_charges_e": {"In": 3.31, "O": -1.93, "Si": 3.33, "Sn": 3.91, "Zn": 2.19}}, "run_times": ["r²SCAN+rVV10 relaxation, perturbation theory with a field and Allen–Feldman sums in our DFT code, 6 runs (103 atoms): 502 to 674 s each on 16 vCPUs (AMD EPYC)."]}